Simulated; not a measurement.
{"formula": "La2Ag2Sn", "space_group": "P4/mbm", "property": "relaxed structure and formation energy", "method": {"name": "r²SCAN", "program": "dft", "known_error": "On alloys and other crystals with few anions or none in our tests, it missed measured formation enthalpies by 0.05 eV per atom and volumes by 1.5% on average. Its competing phases and elements may have used any of our builds. Put on one zero, their energies agreed within 0.13 meV per atom in nine of ten, but about one magnetic run in fifty ended in another state."}, "notes": ["A learned potential took the relaxation's first steps, and DFT finished it. No distortion of lower symmetry was looked for, except any that an order of spins or orbitals brings, so the crystal may be unstable against one.", "The values with spin–orbit coupling rest on a further run, with no atom moved. All the others leave it out.", "The hull is built from a list of measured and predicted phases of these elements, in the same method. Most of those were relaxed by a learned potential and then loosely by DFT, which in a few left the potential's cell as it was.", "In our tests the cohesive energies of 22 transition metals missed by 0.4 eV per atom on average, and a compound carries its elements' errors in proportion.", "The states at the Fermi level are averaged over about 0.1 eV.", "The formation energy is relative to double hcp La, fcc Ag and grey Sn.", "Our list of phases has no other structure of this formula, so none was compared.", "r²SCAN puts grey tin, the reference for Sn, about 0.1 eV per atom too far below white tin, the metal (against the real difference in Mehl et al., arXiv:2010.07168). So a metal's formation energy can be about 0.1 eV too high for each Sn atom, as our fit to measured intermetallics also finds, with a wide scatter. That changes its energy above the hull only where elemental Sn is a competing phase."], "values": {"formation_energy_eV_per_atom": -0.491, "energy_above_hull_meV_per_atom": 87, "cohesive_energy_eV_per_atom": 3.86, "band_gap_eV": 0.0, "states_at_fermi_level_per_eV_per_atom": 0.6, "unenhanced_sommerfeld_coefficient_mJ_per_K2_per_mol_of_atoms": 1.42, "density_g_per_cm3": 7.55, "volume_Å3_per_atom": 26.93, "magnetic_order": "none", "formation_energy_with_spin_orbit_eV_per_atom": -0.493, "band_gap_with_spin_orbit_eV": 0.0, "states_at_fermi_level_with_spin_orbit_per_eV_per_atom": 0.6, "dimensions_of_bonding": 3, "is_polar": false, "nearest_neighbours_Å": {"Ag–Ag": 2.74, "Ag–Sn": 3.07, "La–Ag": 3.11}, "neighbours": {"La": "6 Ag (2 at 3.11 and 4 at 3.28 Å), 4 Sn at 3.63 Å and 5 La (1 at 3.92 and 4 at 4.03 Å)", "Ag": "1 Ag at 2.74 Å, 2 Sn at 3.07 Å and 6 La (2 at 3.11 and 4 at 3.28 Å)", "Sn": "4 Ag at 3.07 Å and 8 La at 3.63 Å [cuboctahedron]"}, "lowest_mixture_of_other_formulas": [{"formula": "LaAg2", "space_group": "Imma", "share_of_atoms": 0.48, "formation_energy_eV_per_atom": -0.3, "structure_is_from": "the Materials Project"}, {"formula": "La4Sn3", "space_group": "I-43d", "share_of_atoms": 0.28, "formation_energy_eV_per_atom": -0.931, "structure_is_by_analogy": true}, {"formula": "LaAgSn", "space_group": "P6_3mc", "share_of_atoms": 0.24, "formation_energy_eV_per_atom": -0.722, "structure_is_by_analogy": true}], "energy_above_that_mixture_meV_per_atom": 87}, "structure": {"cell": {"a": 7.756, "c": 4.477}, "sites": [["La", "4g", 0.1787, 0.6787, 0], ["Ag", "4h", 0.3749, 0.8749, 0.5], ["Sn", "2b", 0, 0, 0.5]], "relaxed_in": "r²SCAN", "before_relaxation": {"source": "a calculated one from the Alexandria database", "space_group": "P4/mbm", "cell": {"a": 8.082, "c": 4.247}, "sites": [["La", "4g", 0.1777, 0.6777, 0], ["Ag", "4h", 0.3767, 0.8767, 0.5], ["Sn", "2b", 0, 0, 0.5]]}}, "notes_on_the_results": {"notes": ["No lower state came from starting with parallel or opposed spins."]}, "run_times": {"relaxation_and_ground_state": ["The learned potential PET-MAD, first guess at the structure, which DFT may not use (10 atoms): 15 s on 4 vCPUs (AMD EPYC).", "r²SCAN single point, 8 runs (10 atoms): from 13 s (128 k-points, light settings) to 65 s (128 k-points, spin-polarised, light settings) on 4 vCPUs (Intel Xeon), summing to 4.1 min.", "r²SCAN single point, 3 runs (20 atoms, 64 k-points, spin-polarised, light settings): 10 to 40 s each on 16 vCPUs, summing to 79 s.", "r²SCAN relaxation (10 atoms, 160 k-points, 6 steps): 6 s on 16 vCPUs (AMD EPYC).", "r²SCAN single point with band energies (10 atoms, 160 k-points, bands at 90 k-points): 20 s on 16 vCPUs (Intel Xeon).", "r²SCAN single point with density of states (10 atoms, 64 k-points, 512-point k-mesh for the density of states): 32 s on 4 vCPUs (Intel Xeon).", "r²SCAN+SOC single point with density of states (10 atoms, 64 k-points, 512-point k-mesh for the density of states): 37 s on 16 vCPUs (Intel Xeon).", "Together these used 57 vCPU-minutes."]}}